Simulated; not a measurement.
{"formula": "AuInGeS3", "space_group": "Cmcm", "property": "lattice thermal conductivity", "of": {"temperature_K": 300}, "method": {"name": "harmonic phonons by finite displacements in r²SCAN", "program": "Our DFT code for the forces and phonopy 4.13 for the interpolation, with our own scripts for the force constants and sums", "known_error": "In our tests of r²SCAN, 11 of 136 crystals with a measured structure had an imaginary mode, and in 7 crystals whose lowest mode was at 20i to 73i cm⁻¹, VASP's lay within 9 cm⁻¹ of it."}, "notes": ["The values leave out spin–orbit coupling."], "caution": "Some of these results are doubtful; see the notes after them.", "structure": {"cell": {"a": 3.762, "b": 13.667, "c": 10.082}, "sites": [["Au", "4c", 0, 0.3369, 0.25], ["In", "4a", 0, 0, 0], ["Ge", "4c", 0, 0.6808, 0.25], ["S", "4c", 0, 0.0597, 0.25], ["S", "8f", 0, 0.3684, 0.0223]], "relaxed_in": "r²SCAN", "starting_structure": "a calculated one from the Open Quantum Materials Database"}, "values": {"conductivity_W_per_m_K": null}, "ground_state": {"method": "r²SCAN", "program": "our DFT code", "energy_above_hull_meV_per_atom": 81, "magnetic_order": "none"}, "notes_on_the_results": {"notes": ["No conductivity was calculated, since the Boltzmann equation needs every phonon to be real.", "There are imaginary modes at 5 of the 6 wavevectors that were calculated. The lowest calculated mode is 57i cm⁻¹ at Γ. It has 67% of its kinetic energy on Ge and 20% on In. Ge moves furthest. So the crystal would distort at 0 K, unless zero-point motion prevents it. Heat can make such a structure stable, which harmonic phonons can't show.", "The remaining notes are on the crystal's structure and ground state.", "At its size, the gap in r²SCAN is typically 20 to 40% too narrow, by our tests, and can be under half the real one."]}, "run_times": {"this_property": ["Our DFT code, r²SCAN single point (12 atoms, 192 k-points): 20 s on 4 vCPUs (AMD EPYC).", "Our DFT code, r²SCAN single point, 54 runs: from 13 s (12 atoms, 192 k-points) to 43 s (24 atoms, 96 k-points) on 16 vCPUs (AMD EPYC), summing to 25 min.", "Our DFT code, r²SCAN DFPT permittivity and Born charges with their ground state (12 atoms, 96 k-points, 324-point k-mesh for the density and further k-points of its own for the field's response): 81 s on 16 vCPUs (AMD EPYC).", "phonopy, phonon spectrum and thermal properties from given force constants (12 atoms): 6 s on 4 vCPUs (Intel Xeon).", "phonopy, phonon density of states from given force constants (12 atoms): 3 s on 4 vCPUs (Intel Xeon).", "Together these used 7.0 vCPU-hours."]}}